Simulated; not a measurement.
{"formula": "Ti6In2CO", "space_group": "Fm-3m", "property": "relaxed structure and formation energy", "method": {"name": "r²SCAN", "program": "dft", "known_error": "On alloys and other crystals with few anions or none in our tests, it missed measured formation enthalpies by 0.05 eV per atom and volumes by 1.5% on average. Its competing phases and elements may have used any of our builds. Put on one zero, their energies agreed within 0.13 meV per atom in nine of ten, but about one magnetic run in fifty ended in another state."}, "notes": ["A learned potential took the relaxation's first steps, and DFT finished it. No distortion of lower symmetry was looked for, except any that an order of spins or orbitals brings, so the crystal may be unstable against one.", "The hull is built from a list of measured and predicted phases of these elements, in the same method. Most of those were relaxed by a learned potential and then loosely by DFT, which in a few left the potential's cell as it was.", "In our tests the cohesive energies of 22 transition metals missed by 0.4 eV per atom on average, and a compound carries its elements' errors in proportion.", "The states at the Fermi level are averaged over about 0.1 eV.", "Our list of phases has no other structure of this formula, so none was compared."], "caution": "Some of these results are doubtful; see the notes after them.", "structure": {"cell": {"a": 8.44}, "sites": [["Ti", "24e", 0.2495, 0, 0], ["In", "8c", 0.25, 0.25, 0.25], ["C", "4a", 0, 0, 0], ["O", "4b", 0.5, 0.5, 0.5]], "relaxed_in": "r²SCAN", "before_relaxation": {"source": "a calculated one from the Alexandria database", "space_group": "Fm-3m", "cell": {"a": 8.458}, "sites": [["Ti", "24e", 0.249, 0, 0], ["In", "8c", 0.25, 0.25, 0.25], ["C", "4a", 0, 0, 0], ["O", "4b", 0.5, 0.5, 0.5]]}}, "values": {"formation_energy_eV_per_atom": -0.939, "energy_above_hull_meV_per_atom": 56, "cohesive_energy_eV_per_atom": 5.27, "band_gap_eV": 0.0, "states_at_fermi_level_per_eV_per_atom": 0.52, "unenhanced_sommerfeld_coefficient_mJ_per_K2_per_mol_of_atoms": 1.22, "density_g_per_cm3": 6.02, "volume_Å3_per_atom": 15.03, "magnetic_order": "antiferromagnetic", "kind_of_order_is_decided_in_this_method": true, "net_moment_μB_per_formula_unit": 0.0, "dimensions_of_bonding": 3, "is_polar": false, "nearest_neighbours_Å": {"Ti–C": 2.11, "Ti–O": 2.11, "Ti–In": 2.98}, "neighbours": {"Ti": "1 C at 2.11 Å, 1 O at 2.11 Å (C–Ti–O 180°), 8 Ti (4 at 2.98 and 4 at 2.99 Å) and 4 In at 2.98 Å", "In": "12 Ti at 2.98 Å [cuboctahedron]", "C": "6 Ti at 2.11 Å [CTi₆ octahedron]", "O": "6 Ti at 2.11 Å [OTi₆ octahedron]"}, "lowest_mixture_of_other_formulas": [{"formula": "Ti6In2O", "space_group": "C2/m", "share_of_atoms": 0.45, "formation_energy_eV_per_atom": -0.842, "structure_is_from": "OQMD"}, {"formula": "Ti2InC", "space_group": "P6_3/mmc", "share_of_atoms": 0.4, "formation_energy_eV_per_atom": -0.794, "structure_is_from": "the Materials Project"}, {"formula": "Ti2O", "space_group": "Pnnm", "share_of_atoms": 0.15, "formation_energy_eV_per_atom": -1.986, "structure_is_by_analogy": true}], "energy_above_that_mixture_meV_per_atom": 56}, "notes_on_the_results": {"notes": ["The formation energy is relative to ω-Ti (lower in r²SCAN than its usual form), tetragonal In, graphite and O₂ molecules.", "DFT often gives a metal weak moments that the real one lacks, so this one's may not be real.", "In its magnetic order, a distortion strains the crystal by up to 2.4% and shifts atoms by up to 0.04 Å, which is averaged out in the structure that is given."]}, "run_times": {"relaxation_and_ground_state": ["The learned potential PET-MAD, first guess at the structure, which DFT may not use (10 atoms): 10 s on 4 vCPUs (AMD EPYC).", "r²SCAN single point, 14 runs: from 8 s (10 atoms, 4×4×4 k-mesh, spin-polarised) to 47 s (20 atoms, 108 k-points, spin-polarised, light settings) on 4 vCPUs (Intel Xeon), summing to 7.0 min.", "r²SCAN single point, 7 runs (20 atoms, spin-polarised): from 4 s (108 k-points, light settings) to 56 s (432 k-points) on 16 vCPUs, summing to 2.4 min.", "r²SCAN relaxation, 7 runs (spin-polarised): from 8 s (10 atoms, 7×7×7 k-mesh, 6 steps) to 1.9 min (20 atoms, 150 k-points, 9 steps) on 16 vCPUs, summing to 5.8 min.", "r²SCAN single point (10 atoms, 6×6×6 k-mesh, spin-polarised, light settings): 2.1 min on 4 vCPUs (Intel Xeon).", "r²SCAN single point with band energies (20 atoms, 432 k-points, bands at 97 k-points, spin-polarised): 84 s on 16 vCPUs (Intel Xeon).", "Together these used 3.2 vCPU-hours."]}}